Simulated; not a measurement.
{"material": "amorphous SiO₂/largely crystalline HfO₂ with an oxide layer of 75% Pm and 25% Lu", "family": "dipole layers between amorphous silica and largely crystalline hafnia", "design": {"dopant": "Pm", "codopant": "Lu", "share": 25}, "added_cations_1e14_per_cm2": {"Lu": 1.81, "Pm": 5.44}, "method": "Learned potentials made this structure. NEP89 quenched the two films, and PET-MAD relaxed them, and then, with every mass set to 25 u, melted the middle of the stack at 5000 K, held it at 3200 K for 4.5 ps, cooled it to 1400 K in 9 ps and then to 100 K, and relaxed it. r²SCAN in our DFT code at 500 eV (PAW, Γ point, dipole correction) then relaxed it for up to 12 steps, towards 0.12 eV/Å. Atoms tagged 0 stayed where the potentials put them, and those tagged 2 moved as one body. The undoped stacks' and crystalline oxides' values were calculated beforehand in our DFT code, with the same PAW files. A threshold shift is the vacuum step of a blank, which is the same stack with a layer of HfO₂, less this stack's. The learned potential is poor for open 4f shells, so it melted La in place of Pm, and only the DFT relaxation tells the two apart. There Pm is trivalent, with its 4f electrons held in the core, so their levels are left out of the gap.", "check_against_measurements": "This method missed its check: for six elements, differences between mean shifts were 0.32 V off, where 0.25 was allowed and predicting no change gives 0.44. That supports a large change's direction, and not its size. The other quantities are unchecked. No measured shift was compared for Lu. No measured shift was compared for Pm.", "limits": "There is no silicon channel, gate metal or fixed charge, and the layer was put at the interface by hand. The potentials have no explicit long-range electrostatics. PET-MAD's energies favour large dipoles more than r²SCAN's do, so it probably exaggerates differences between layers. The slab's free faces can set its gap. The melt's height is fixed by an assumed volume for each oxide, which the added thickness mostly repeats.", "note": "This is one small glass. Its step scatters from glass to glass by 0.6 to 1.2 V, depending on the layer, so only the mean of many is a prediction. A state's shares are as our DFT code divides it among the atoms, and another division would give other shares.", "caution": "Some of these results are doubtful; see the notes after them.", "zero_of_the_shifts": "The blank only adds HfO₂ to HfO₂, which should shift nothing, yet its vacuum step lies 0.26 ± 0.05 V from that of the stack with no layer, for an unknown cause. So the zero of these shifts is unsure by about that much, and those from the blank were mostly more negative than the measured ones.", "threshold_shift_of_all_cells_V": {"mean": -0.465, "standard_error": 0.071, "cells": 128, "mean_from_the_stack_with_no_layer": -0.201}, "r2SCAN": {"vacuum_step_hafnia_less_silica_eV": -0.268, "slab_gap_eV": 3.758, "highest_filled_state_shares": {"O": 0.95, "Si": 0.0, "Hf": 0.04, "Pm": 0.0, "Lu": 0.0}, "lowest_empty_state_shares": {"O": 0.48, "Si": 0.0, "Hf": 0.52, "Pm": 0.0, "Lu": 0.0}, "threshold_shift_V": -1.659, "largest_force_left_eV_per_angstrom": 0.246, "dopants": {"Lu": {"effective_coordination_number": 5.07, "oxygen_bond_angstrom": 2.18, "share_of_its_oxygens_on_Si": 0.36, "share_of_its_oxygens_on_Hf": 0.73}, "Pm": {"effective_coordination_number": 4.94, "oxygen_bond_angstrom": 2.34, "share_of_its_oxygens_on_Si": 0.35, "share_of_its_oxygens_on_Hf": 0.62}}, "Si_O_Si_bridges": 43, "oxygens_on_one_Si": 10, "O_O_bonds": 0}, "structure_from_the_learned_potentials": {"cell_angstrom": [10.5, 10.5, 29.0], "elements": "O O O O Si O O Si Si Si O O Si O O O O Si Si O O O O O Si Si O Si O O O O O Si Si Si O Si Si Si Si O O O O O O Si O O O O O O O O O O Si Si Si O O Si O O Si O O O Si O O O O O Hf O O Hf O O O O Hf O O O O O O O Hf O Hf O Hf O O Hf O O Hf Hf Hf Hf O Hf Hf O O Hf O O Hf O O O O O O Hf Hf O Hf O O O O O Hf Hf Hf O O Hf O Hf O O Hf O O O O O O O Pm Pm Pm Pm O O O Pm Pm O O Lu O Lu O O", "tags": "10110100000110001001000101100101011111111000110110010101111011101001000121111222212212211111221112221112111221121212212121112112121222221221122211111111111111111111", "positions_angstrom": [[1.749, 6.144, 10.602], [8.428, 9.501, 7.25], [1.253, 2.435, 9.428], [10.153, 0.149, 15.871], [6.46, 1.243, 5.774], [1.177, 3.659, 11.772], [7.334, 5.438, 5.491], [0.918, 10.482, 6.288], [5.293, 10.36, 8.018], [8.407, 6.592, 5.949], [3.147, 2.494, 5.857], [7.226, 5.051, 13.689], [7.251, 8.166, 11.127], [2.041, 4.934, 5.827], [6.105, 4.55, 7.74], [6.341, 0.931, 7.366], [5.013, 10.329, 9.589], [0.314, 2.493, 8.101], [7.405, 8.448, 7.946], [1.731, 9.698, 10.07], [0.814, 1.424, 7.01], [8.409, 8.034, 5.119], [5.873, 8.886, 7.557], [4.685, 5.344, 9.816], [0.693, 5.272, 6.695], [5.052, 10.26, 11.182], [5.385, 1.292, 11.692], [3.574, 0.929, 5.902], [9.287, 2.164, 8.494], [5.301, 2.757, 9.533], [3.861, 0.274, 7.378], [3.65, 10.04, 11.942], [2.281, 0.068, 5.39], [0.49, 9.353, 9.071], [9.547, 5.798, 16.429], [0.69, 5.226, 11.477], [6.815, 3.485, 11.597], [0.616, 6.409, 9.43], [9.022, 1.238, 9.786], [6.1, 4.226, 12.901], [2.035, 10.003, 11.644], [7.872, 6.982, 7.441], [10.147, 10.115, 5.339], [5.003, 0.852, 5.104], [6.176, 9.279, 11.696], [10.47, 7.876, 9.435], [0.218, 3.897, 7.36], [6.28, 2.26, 10.722], [1.742, 1.156, 11.802], [9.927, 5.966, 5.924], [1.153, 6.205, 7.922], [6.457, 6.736, 11.172], [7.592, 0.254, 5.113], [9.687, 2.932, 14.074], [3.555, 4.084, 7.867], [7.465, 1.288, 10.165], [4.829, 5.065, 12.379], [5.648, 3.07, 13.938], [0.891, 2.263, 10.997], [6.264, 4.364, 6.109], [4.903, 6.204, 11.179], [9.762, 10.337, 9.496], [10.099, 5.325, 10.217], [4.898, 4.13, 8.781], [9.816, 1.843, 11.099], [6.743, 2.852, 5.659], [3.355, 4.049, 6.242], [1.418, 6.062, 18.286], [0.94, 9.397, 7.492], [4.732, 4.597, 5.553], [8.635, 9.6, 5.641], [7.553, 8.516, 9.562], [4.644, 9.507, 22.081], [4.052, 6.241, 18.086], [5.03, 7.682, 14.542], [8.352, 4.694, 16.319], [2.554, 2.849, 19.607], [7.413, 0.761, 23.841], [2.115, 9.505, 21.875], [0.873, 2.507, 23.463], [7.412, 7.763, 23.852], [6.141, 7.878, 19.735], [7.412, 4.256, 23.847], [4.969, 4.261, 23.889], [4.924, 9.501, 19.813], [4.969, 7.755, 23.892], [4.648, 2.509, 22.076], [6.736, 5.839, 18.389], [9.358, 0.617, 20.349], [8.934, 4.374, 20.099], [8.943, 7.657, 20.218], [2.676, 5.009, 14.654], [6.118, 2.508, 23.469], [9.891, 9.507, 22.084], [6.076, 2.045, 20.172], [2.747, 3.137, 17.675], [10.242, 9.339, 19.737], [4.97, 0.76, 23.892], [7.364, 6.016, 21.892], [6.116, 9.507, 23.473], [0.527, 5.682, 12.991], [3.678, 7.724, 20.247], [7.587, 4.005, 18.168], [0.867, 6.008, 23.465], [0.882, 3.99, 14.298], [0.027, 5.893, 19.775], [9.359, 6.209, 18.036], [3.529, 7.758, 22.36], [6.112, 6.008, 23.473], [9.768, 2.349, 17.662], [2.824, 7.63, 16.301], [8.776, 7.759, 22.374], [5.802, 3.798, 19.358], [7.362, 9.509, 21.888], [5.079, 5.902, 19.664], [4.646, 6.01, 22.073], [10.225, 4.261, 23.894], [9.197, 7.076, 15.544], [2.166, 7.761, 23.839], [1.183, 9.42, 18.297], [9.892, 6.011, 22.08], [9.916, 2.457, 19.617], [7.683, 7.667, 18.455], [6.285, 0.282, 19.174], [3.532, 4.259, 22.357], [7.82, 2.261, 19.241], [1.184, 1.401, 19.35], [2.119, 2.51, 21.875], [4.042, 1.039, 20.231], [2.166, 4.255, 23.832], [2.396, 7.815, 18.564], [3.534, 0.758, 22.358], [8.78, 4.26, 22.372], [10.226, 0.759, 23.892], [9.895, 2.511, 22.08], [0.871, 9.505, 23.465], [6.823, 2.732, 16.849], [8.783, 0.759, 22.369], [2.166, 0.756, 23.829], [0.884, 3.98, 19.859], [4.589, 8.678, 16.232], [2.116, 6.014, 21.879], [10.223, 7.756, 23.896], [7.368, 2.514, 21.886], [1.351, 9.206, 12.815], [3.942, 9.276, 18.148], [6.589, 8.506, 16.861], [7.772, 0.962, 14.782], [2.816, 7.15, 13.684], [1.364, 0.975, 17.001], [9.74, 0.508, 13.831], [3.898, 1.532, 13.991], [3.892, 7.325, 11.621], [0.417, 4.993, 16.011], [0.932, 7.689, 20.106], [7.94, 0.596, 17.137], [7.358, 7.329, 14.253], [1.842, 2.249, 14.699], [8.37, 8.196, 12.26], [2.643, 5.155, 16.828], [8.923, 9.271, 18.251], [7.684, 3.126, 14.94], [3.632, 4.429, 20.316], [4.077, 10.436, 15.468]]}, "structure_after_r2SCAN": {"cell_angstrom": [10.5, 10.5, 29.0], "elements": "O O O O Si O O Si Si Si O O Si O O O O Si Si O O O O O Si Si O Si O O O O O Si Si Si O Si Si Si Si O O O O O O Si O O O O O O O O O O Si Si Si O O Si O O Si O O O Si O O O O O Hf O O Hf O O O O Hf O O O O O O O Hf O Hf O Hf O O Hf O O Hf Hf Hf Hf O Hf Hf O O Hf O O Hf O O O O O O Hf Hf O Hf O O O O O Hf Hf Hf O O Hf O Hf O O Hf O O O O O O O Pm Pm Pm Pm O O O Pm Pm O O Lu O Lu O O", "tags": "10110100000110001001000101100101011111111000110110010101111011101001000121111222212212211111221112221112111221121212212121112112121222221221122211111111111111111111", "positions_angstrom": [[2.028, 6.196, 10.428], [8.428, 9.501, 7.25], [1.314, 2.474, 9.365], [10.871, 0.029, 15.902], [6.46, 1.243, 5.774], [1.482, 3.692, 11.676], [7.334, 5.438, 5.491], [0.918, 10.482, 6.288], [5.293, 10.36, 8.018], [8.407, 6.592, 5.949], [3.147, 2.494, 5.857], [7.572, 5.042, 13.618], [7.322, 8.13, 11.087], [2.041, 4.934, 5.827], [6.105, 4.55, 7.74], [6.341, 0.931, 7.366], [5.032, 10.347, 9.59], [0.314, 2.493, 8.101], [7.405, 8.448, 7.946], [1.874, 9.696, 10.009], [0.814, 1.424, 7.01], [8.409, 8.034, 5.119], [5.873, 8.886, 7.557], [4.667, 5.263, 9.881], [0.693, 5.272, 6.695], [5.121, 10.239, 11.18], [5.462, 1.288, 11.694], [3.574, 0.929, 5.902], [9.287, 2.164, 8.494], [5.331, 2.742, 9.513], [3.861, 0.274, 7.378], [3.725, 10.039, 11.967], [2.281, 0.068, 5.39], [0.566, 9.378, 9.091], [10.192, 5.606, 16.297], [1.12, 5.31, 11.471], [6.914, 3.518, 11.502], [0.729, 6.455, 9.456], [9.092, 1.272, 9.829], [6.395, 4.238, 12.9], [2.118, 10.055, 11.585], [7.872, 6.982, 7.441], [10.147, 10.115, 5.339], [5.003, 0.852, 5.104], [6.265, 9.265, 11.65], [10.551, 7.904, 9.475], [0.218, 3.897, 7.36], [6.339, 2.265, 10.692], [1.864, 1.21, 11.675], [9.927, 5.966, 5.924], [1.153, 6.205, 7.922], [6.543, 6.713, 10.91], [7.592, 0.254, 5.113], [10.219, 2.984, 13.9], [3.555, 4.084, 7.867], [7.529, 1.277, 10.182], [5.103, 5.131, 12.462], [6.044, 3.019, 13.913], [0.995, 2.331, 10.939], [6.264, 4.364, 6.109], [5.039, 6.185, 11.159], [9.872, 10.386, 9.547], [10.324, 5.42, 10.42], [4.898, 4.13, 8.781], [9.914, 1.96, 11.083], [6.743, 2.852, 5.659], [3.355, 4.049, 6.242], [2.148, 5.814, 18.123], [0.94, 9.397, 7.492], [4.732, 4.597, 5.553], [8.635, 9.6, 5.641], [7.632, 8.58, 9.539], [5.501, 9.223, 21.882], [4.766, 5.918, 17.901], [5.634, 7.611, 14.352], [9.055, 4.478, 16.089], [3.354, 2.518, 19.466], [8.27, 0.477, 23.641], [2.972, 9.221, 21.675], [1.73, 2.223, 23.264], [8.269, 7.479, 23.653], [6.97, 7.664, 19.446], [8.269, 3.972, 23.648], [5.826, 3.977, 23.69], [5.753, 9.268, 19.612], [5.826, 7.471, 23.692], [5.505, 2.225, 21.876], [7.468, 5.614, 18.117], [10.163, 0.341, 20.147], [9.752, 4.099, 19.964], [9.755, 7.369, 19.982], [3.405, 4.556, 14.608], [6.974, 2.224, 23.27], [10.748, 9.223, 21.884], [6.918, 1.816, 19.977], [3.497, 2.75, 17.49], [10.988, 9.062, 19.525], [5.828, 0.476, 23.692], [8.221, 5.732, 21.692], [6.973, 9.223, 23.273], [1.302, 5.712, 13.01], [4.526, 7.437, 20.048], [8.452, 3.831, 18.032], [1.724, 5.724, 23.266], [1.452, 3.861, 14.158], [0.81, 5.635, 19.642], [10.063, 5.803, 17.936], [4.386, 7.473, 22.161], [6.969, 5.724, 23.273], [10.565, 2.266, 17.502], [3.568, 7.429, 16.118], [9.634, 7.475, 22.175], [6.728, 3.63, 19.304], [8.219, 9.225, 21.688], [5.874, 5.655, 19.446], [5.503, 5.726, 21.873], [11.082, 3.977, 23.695], [9.688, 6.99, 15.677], [3.023, 7.477, 23.639], [1.94, 9.131, 18.089], [10.75, 5.727, 21.88], [10.734, 2.204, 19.451], [8.448, 7.444, 18.119], [7.07, 0.058, 18.923], [4.389, 3.975, 22.158], [8.651, 2.002, 19.061], [1.972, 1.095, 19.159], [2.976, 2.226, 21.675], [4.847, 0.772, 20.043], [3.023, 3.97, 23.632], [3.164, 7.543, 18.422], [4.391, 0.474, 22.159], [9.637, 3.976, 22.173], [11.083, 0.475, 23.693], [10.752, 2.227, 21.881], [1.728, 9.221, 23.265], [7.564, 2.561, 16.778], [9.64, 0.475, 22.17], [3.023, 0.472, 23.629], [1.716, 3.705, 19.705], [5.222, 8.625, 16.043], [2.973, 5.73, 21.68], [11.08, 7.472, 23.697], [8.225, 2.229, 21.686], [1.244, 9.405, 12.713], [4.686, 9.03, 17.991], [7.228, 8.293, 16.559], [8.486, 0.876, 14.729], [3.539, 6.726, 13.84], [2.196, 0.654, 16.892], [10.557, 0.622, 13.889], [4.337, 1.498, 13.966], [4.04, 7.28, 11.685], [1.108, 4.951, 15.814], [1.742, 7.439, 19.952], [8.825, 0.509, 17.027], [7.902, 7.236, 14.274], [2.227, 1.982, 14.511], [8.438, 8.038, 12.207], [3.35, 4.755, 16.774], [9.63, 9.067, 18.065], [8.174, 2.983, 14.799], [4.463, 4.11, 20.098], [4.451, 10.39, 15.427]]}, "notes_on_the_results": {"known_limit": "Where our DFT code holds a lanthanide's 4f shell in the core, it uses pslibrary's PAW files with an added f projector. That projector was set by agreement with VASP, so a repeat in VASP isn't wholly independent. "}, "run_times": ["melt and quench of 2 cells with the learned potential PET-MAD, 64 runs (164 atoms): 3,929 to 6,379 s each on 4 vCPUs (AMD EPYC).", "r²SCAN relaxation in our DFT code, 128 runs (164 atoms): 197 to 1,053 s each on 16 vCPUs (AMD EPYC, Intel Xeon).", "HSE06 single point in our DFT code, 4 runs (164 atoms): 778 to 956 s each on 16 vCPUs (AMD EPYC, Intel Xeon)."]}